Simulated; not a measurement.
{"formula": "KIO3", "space_group": "R3m", "property": "cell", "units": {"volume": "Å³ per atom", "a": "Å", "c": "Å"}, "notes": ["A calculated cell leaves out zero-point and thermal expansion, unless its method names them.", "The starting structure is a calculated one from the Materials Project, with 5 atoms in the primitive cell.", "At room temperature the crystal is triclinic, so a measurement may be of that form and not of this one.", "A method without structure_from relaxed the crystal itself. Its time sums all of its runs on this crystal, with any search of magnetic orders. A method with structure_from starts from that ground state, whose runs its time leaves out, and so does one with relaxed_again_from, which then relaxes the crystal by its own method. Runs on elements and free atoms, which many crystals share, are mostly left out too. Machines differ, so like runs' times can differ severalfold. K-points are counted before symmetry."], "calculated": {"the local density approximation": [{"method": "LDA", "program": "dft", "values": {"volume": 15.89, "a": 6.045, "c": 7.531}, "vCPU_hours": 0.018, "longest_run": "LDA relaxation (5 atoms, 108 k-points, 8 steps): 6 s on 4 vCPUs (AMD EPYC)"}], "GGAs": [{"method": "BLYP", "program": "dft", "values": {"volume": 20.54, "a": 6.38, "c": 8.742}, "vCPU_hours": 0.051, "longest_run": "BLYP relaxation (5 atoms, 108 k-points, 14 steps): 17 s on 4 vCPUs (AMD EPYC)"}, {"method": "PBE", "program": "dft", "values": {"volume": 19.07, "a": 6.297, "c": 8.329}, "vCPU_hours": 0.039, "longest_run": "PBE relaxation (5 atoms, 108 k-points, 11 steps): 10 s on 4 vCPUs (AMD EPYC)"}, {"method": "PBEsol", "program": "dft", "values": {"volume": 17.2, "a": 6.167, "c": 7.832}, "vCPU_hours": 0.018, "longest_run": "PBEsol single point with band energies (5 atoms, 108 k-points, bands at 101 k-points): 5 s on 4 vCPUs (AMD EPYC)"}, {"method": "revPBE", "program": "dft", "caution": "Some of these results are doubtful; see the notes after them.", "values": {"volume": 21.6, "a": 6.458, "c": 8.968}, "vCPU_hours": 0.052, "longest_run": "revPBE relaxation (5 atoms, 108 k-points, 8 steps): 16 s on 4 vCPUs (AMD EPYC)", "notes_on_the_results": {"notes": ["Its relaxation moved far from the starting structure, so its bonding may differ from the real crystal's."]}}, {"method": "RPBE", "program": "dft", "caution": "Some of these results are doubtful; see the notes after them.", "values": {"volume": 22.26, "a": 6.492, "c": 9.147}, "vCPU_hours": 0.049, "longest_run": "RPBE relaxation (5 atoms, 108 k-points, 13 steps): 13 s on 4 vCPUs (AMD EPYC)", "notes_on_the_results": {"notes": ["Its relaxation moved far from the starting structure, so its bonding may differ from the real crystal's."]}}], "GGAs with dispersion forces": [{"method": "PBE+D3", "program": "dft", "values": {"volume": 17.72, "a": 6.214, "c": 7.95}, "vCPU_hours": 0.023, "longest_run": "PBE+D3 relaxation (5 atoms, 108 k-points, 7 steps): 6 s on 4 vCPUs (AMD EPYC)"}, {"method": "revPBE+D3", "program": "dft", "values": {"volume": 18.13, "a": 6.265, "c": 8.001}, "vCPU_hours": 0.024, "longest_run": "revPBE+D3 relaxation (5 atoms, 108 k-points, 7 steps): 6 s on 4 vCPUs (AMD EPYC)"}], "meta-GGAs": [{"method": "r²SCAN", "program": "dft", "values": {"volume": 17.87, "a": 6.241, "c": 7.949}, "vCPU_hours": 0.039, "longest_run": "r²SCAN relaxation (5 atoms, 108 k-points, 8 steps): 11 s on 4 vCPUs (AMD EPYC)"}, {"method": "r²SCAN+D3", "program": "dft", "values": {"volume": 17.37, "a": 6.204, "c": 7.818}, "vCPU_hours": 0.037, "longest_run": "r²SCAN+D3 relaxation (5 atoms, 108 k-points, 6 steps): 9 s on 4 vCPUs (AMD EPYC)"}, {"method": "r²SCAN+D4", "program": "dft", "values": {"volume": 17.52, "a": 6.218, "c": 7.849}, "vCPU_hours": 0.033, "longest_run": "r²SCAN+D4 relaxation (5 atoms, 108 k-points, 5 steps): 8 s on 4 vCPUs (AMD EPYC)"}, {"method": "r²SCAN+rVV10", "program": "dft", "values": {"volume": 17.21, "a": 6.197, "c": 7.762}, "vCPU_hours": 0.064, "longest_run": "r²SCAN+rVV10 relaxation (5 atoms, 108 k-points, 8 steps): 22 s on 4 vCPUs (AMD EPYC)"}], "hybrid functionals": [{"method": "B3LYP", "program": "dft", "values": {"volume": 19.45, "a": 6.324, "c": 8.425}, "vCPU_hours": 0.68, "longest_run": "B3LYP relaxation (5 atoms, 32 k-points, 9 steps): 2.1 min on 16 vCPUs (Intel Xeon)"}, {"method": "HSE06", "program": "dft", "values": {"volume": 18.46, "a": 6.283, "c": 8.097}, "vCPU_hours": 0.36, "longest_run": "HSE06 single point with band energies (5 atoms, 50 k-points, bands at 1 k-point): 40 s on 16 vCPUs (AMD EPYC)"}, {"method": "HSE06+D3", "program": "dft", "values": {"volume": 16.98, "a": 6.187, "c": 7.684}, "vCPU_hours": 0.27, "longest_run": "HSE06+D3 relaxation (5 atoms, 54 k-points, 6 steps): 26 s on 16 vCPUs (Intel Xeon)"}, {"method": "HSEsol", "program": "dft", "values": {"volume": 17.18, "a": 6.204, "c": 7.73}, "vCPU_hours": 0.2, "longest_run": "HSEsol relaxation (5 atoms, 32 k-points, 7 steps): 30 s on 16 vCPUs (AMD EPYC)"}, {"method": "PBE0", "program": "dft", "values": {"volume": 18.41, "a": 6.283, "c": 8.077}, "vCPU_hours": 0.22, "longest_run": "PBE0 relaxation (5 atoms, 32 k-points, 8 steps): 33 s on 16 vCPUs (AMD EPYC)"}, {"method": "r²SCAN0", "program": "dft", "values": {"volume": 17.65, "a": 6.257, "c": 7.808}, "vCPU_hours": 0.24, "longest_run": "r²SCAN0 relaxation (5 atoms, 32 k-points, 7 steps): 37 s on 16 vCPUs (Intel Xeon)"}, {"method": "r²SCANh", "program": "dft", "values": {"volume": 17.84, "a": 6.25, "c": 7.908}, "vCPU_hours": 0.2, "longest_run": "r²SCANh relaxation (5 atoms, 32 k-points, 5 steps): 31 s on 16 vCPUs (Intel Xeon)"}]}}